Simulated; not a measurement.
{"formula": "VTeSe", "space_group": "C2/m", "property": "one free layer's structure and bands, and the energy to peel it off the crystal", "method": {"name": "r²SCAN+rVV10", "program": "dft", "known_error": "Layers with moments or a Hubbard U are all but untested against measurement, and in our tests of r²SCAN+rVV10 on others its exfoliation energies lay within the wide scatter of measurements for three crystals and 35% under the one measurement for a fourth, and of gapless layers only graphene has been compared, whose work function it put 0.3 eV too low."}, "notes": ["The layer is polar, so its work functions are for its lower face and then its upper one, by the heights in its structure.", "The layer's values leave out spin–orbit coupling.", "The free layer keeps the order of spins that it has within the crystal, though the crystal as a whole is antiferromagnetic, and no other was tried.", "r²SCAN can give a metal moments that the real one lacks, so the layer's may be false, and so may the bands that it has with them.", "The shortest contact between the crystal's layers is Se–Se.", "The layer was relaxed with about 14 Å of vacuum between its images, keeping its symmetry, and wasn't tested for distortions or unstable vibrations. Its cell is converged to about 0.3% by its stress, with any steps made between relaxations in fixed cells.", "The space group and the ground state are the bulk crystal's, as are the sizes of the errors in the later notes, though their warnings about the method hold for the layer too.", "The remaining notes are on the crystal's structure and ground state.", "Without a U, r²SCAN+rVV10 can turn an insulating sulfide or selenide with moments into a metal, as r²SCAN did GaV₄S₈ in our tests, though most such metals had no gap in HSE06 either.", "r²SCAN+rVV10 can give a metal moments that are too large, or that the real one lacks, and can choose the wrong order."], "caution": "Some of these results are doubtful; see the notes after them.", "structure": {"free_layer": {"layer_group_in_its_standard_setting": "cm11", "cell": {"a": 3.5, "b": 3.5, "gamma": 117.62}, "columns": ["element", "x", "y", "height_Å", "moment_within_its_sphere_μB"], "atoms": [["V", 0.0072, 0.9928, -0.205, 1.39], ["Te", 0.67, 0.33, 1.614, -0.16], ["Se", 0.3411, 0.6589, -1.614, -0.09]], "relaxed_in": "r²SCAN+rVV10"}, "bulk_crystal": {"cell": {"a": 6.003, "b": 3.641, "c": 13.016, "beta": 90.56}, "sites": [["V", "4i", 0.0012, 0, 0.2216], ["Te", "4i", 0.333, 0, 0.6392], ["Se", "4i", 0.3332, 0, 0.1142]], "relaxed_in": "r²SCAN+rVV10", "starting_structure": "a calculated one from the Open Quantum Materials Database"}}, "values": {"exfoliation_energy_meV_per_Å2": 22.1, "exfoliation_energy_meV_per_atom": 80, "exfoliation_energy_from_a_better_stacking_meV_per_Å2": 22.6, "layer_band_gap_eV": 0.0, "layer_states_at_fermi_level_per_eV_per_atom": 0.42, "layer_work_function_eV": [5.44, 4.9], "layer_step_in_vacuum_level_eV": 0.54, "layer_magnetic_order": "ferromagnetic", "layer_net_moment_μB_per_formula_unit": 1.26, "layer_thickness_between_outermost_nuclei_Å": 3.23, "layer_strain_when_freed_percent": {"least": -0.4, "greatest": -0.2}, "layer_spacing_in_the_crystal_Å": 6.51, "shortest_contact_between_layers_Å": 3.6}, "ground_state": {"method": "r²SCAN+rVV10", "program": "dft", "energy_above_hull_meV_per_atom": 99, "magnetic_order": "antiferromagnetic", "kind_of_order_is_decided_in_this_method": false}, "notes_on_the_results": {"notes": ["By an estimate from runs of rigid layers, the crystal would gain 0.5 meV/Å² by sliding its layers to another stacking.", "The remaining notes are on the crystal's structure and ground state.", "The crystal's relaxation began in space group R-3m with 6 atoms in the primitive cell, and didn't keep that symmetry.", "Another structure of this formula, one from Alexandria in space group C2/m too but with its atoms arranged differently, lies 22 meV per atom below the crystal.", "The magnetic order is undecided, since the lowest states are too close to rank with confidence."]}, "run_times": {"this_property": ["r²SCAN+rVV10 single point, 10 runs (12 atoms, 768 k-points, spin-polarised): 77 s to 3.6 min each on 16 vCPUs (Intel Xeon), summing to 21 min.", "r²SCAN+rVV10 single point, 2 runs (3 atoms, 256 k-points, spin-polarised, cell with vacuum): 22 to 33 s each on 4 vCPUs.", "r²SCAN+rVV10 relaxation in a fixed cell, 4 runs (3 atoms, 256 k-points, spin-polarised, cell with vacuum, 4 steps): 15 to 22 s each on 16 vCPUs (Intel Xeon), summing to 76 s.", "r²SCAN+rVV10 single point with band energies (3 atoms, 256 k-points, bands at 340 k-points, spin-polarised, cell with vacuum): 25 s on 16 vCPUs (Intel Xeon).", "Together these used 6.2 vCPU-hours."]}}